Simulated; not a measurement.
{"material": "amorphous Al₅₄Si₄₆ oxide", "family": "amorphous high-κ oxides", "design": {"base": "Al", "second": "Si", "second_percent": 46, "third": null, "third_percent": 0, "fourth": null, "fourth_percent": 0, "nitrogen": 0}, "nominal_atomic_percent": {"Al": 19.78, "O": 63.37, "Si": 16.85}, "method": "The learned potential PET-MAD-S 1.6 cooled 6 melts of about 101 atoms (starting temperature 3800 to 4200 K) at 84 to 92 K/ps, with its pressure corrected to DFT's, to 45% of their starting temperature, and then to 300 K in a few ps. r²SCAN+rVV10 then relaxed each glass's atoms and volume at 0 K. Springs kept the hot anions from pairing. So fast a quench leaves more disorder than a real glass has, and the composition may really crystallise or unmix. VASP then calculated the cells in r²SCAN+rVV10 at one k-point, without spin. A cell counts as relaxed if no force is over 0.15 eV/Å. A learned potential proposes how the ions follow a strain or a field, and directions in which it slides are pinned. That can leave one cell's modulus a fifth too high. The moduli are Voigt's averages, an upper bound. Neighbours are counted within 1.32 times the cation's usual distance to its three nearest anions, and their means are over the cations. The mean bond length averages each kind of bond's median. The formation energy is from the elements' crystals and molecules, whose runs had their own cutoff and k-meshes, with no correction. The electrons' responses are plain r²SCAN's. The spectrum is of independent electrons on a finer mesh, with the empty bands raised by HSE06's shift. Tauc's line is fitted where α is 30,000 to 200,000 per cm, and no gap is given where it ends well below the cells' lowest transitions. The index is at 633 nm, from ε∞ in a finite field, with that spectrum's dispersion.", "check_against_measurements": {"summary": "Against measurements on dense films and bulk glasses of oxides and oxynitrides, this method's mean error, and its root-mean-square error in a change, were: density 1% low and 5% (45 cases); Young's modulus 18% low and 21% (29 cases); index 1% high and 3% (34 cases); dielectric constant κ 3% low and 37% (76 cases); Tauc gap 13% low and 23% (31 cases, and 1 with no value). Over amorphous materials of all sorts, they were 1% high and 2% for 50 bond lengths, and 1% high and 13% for 53 coordination numbers. No formation energy or thermal conductivity was compared.", "properties": {"density": {"bar": "met", "least_change_taken_as_resolved": "12%"}, "Young's modulus": {"bar": "missed, with an error in a change of 21% (23% among films), against a bar of 11% and 64% for predicting no change", "least_change_taken_as_resolved": "26%"}, "refractive index": {"bar": "missed, with an error in a change of 4.1% among films, against a bar of 3.5% and 19% for predicting no change", "least_change_taken_as_resolved": "7%"}, "dielectric constant κ": {"bar": "missed, with an error in a change of 37% (45% among films), against a bar of 15% and 90% for predicting no change", "least_change_taken_as_resolved": "57%"}, "Tauc gap": {"bar": "missed, with an error in a change of 23%, against a bar of 9% and 39% for predicting no change", "least_change_taken_as_resolved": "26%"}, "mean bond length": {"bar": "missed, with an error in a change of 2.7% among films, against a bar of 2% and 22% for predicting no change", "least_change_taken_as_resolved": "4%"}, "mean coordination number": {"bar": "missed, with an error in a change of 13% (15% among films), against a bar of 10% and 69% for predicting no change", "least_change_taken_as_resolved": "17%"}}}, "density_g_per_cm3": {"mean": 2.673, "standard_error": 0.031, "cells": 6}, "youngs_modulus_gpa": {"mean": 95.444, "standard_error": 4.455, "cells": 5}, "refractive_index": {"mean": 1.581, "standard_error": 0.002, "cells": 4}, "static_dielectric_constant": {"mean": 6.142, "standard_error": 0.219, "cells": 4}, "tauc_gap_ev": {"mean": 6.286, "standard_error": 0.097, "cells": 4}, "mean_coordination": {"mean": 4.203, "standard_error": 0.018, "cells": 6}, "mean_bond_length_angstrom": {"mean": 1.722, "standard_error": 0.002, "cells": 6}, "formation_energy_ev_per_atom": {"mean": -3.049, "standard_error": 0.006, "cells": 6}, "reuss_lower_bound_on_youngs_modulus_gpa": 86.884, "neighbours": {"Al": {"O": {"number": 4.358, "median_distance_angstrom": 1.8}}, "O": {"Al": {"number": 1.362, "median_distance_angstrom": 1.8}, "Si": {"number": 1.068, "median_distance_angstrom": 1.622}}, "Si": {"O": {"number": 4.02, "median_distance_angstrom": 1.622}}}, "spectrum": {"note": "Near and below the gap it includes the defect states that so fast a quench leaves.", "photon_energy_ev": [5.3, 5.8, 6.3, 6.8, 7.3, 7.8, 8.3, 8.8, 9.3], "epsilon_2": [0.0, 0.004, 0.028, 0.073, 0.161, 0.309, 0.501, 0.697, 0.902]}, "notes_on_the_results": {"remarks": ["Cell 5 gave no elastic constants. They came out unstable, which this method's noise can cause.", "HSE06's highest filled and lowest empty levels at Γ, which may be a defect's, lie 5.61, 5.13, 6.22, 5.63 eV apart in the cells. It puts the six levels on each side of the gap 1.15 eV further apart, on average, than r²SCAN does.", "Tauc's line is fitted to the cells' mean r²SCAN spectrum of independent electrons, raised by that much, where α is 30,000 to 200,000 cm⁻¹. α first reaches 10,000 cm⁻¹ at 6.70 eV and 100,000 cm⁻¹ at 8.20 eV.", "The cells' own indices are 1.584, 1.585, 1.577, 1.579, and those cells' mean density is 2.721 g/cm³."]}, "run_times": ["melt and quench on the learned potential PET-MAD-S 1.6 (with VASP's single points, to correct its pressure), 6 runs (101 atoms): 6,151 to 7,546 s each on 4 vCPUs (AMD EPYC).", "r²SCAN+rVV10 relaxation in VASP, 6 runs (101 atoms): 190 to 392 s each on 16 vCPUs (AMD EPYC, Intel Xeon).", "r²SCAN response to a field in VASP, 4 runs (101 atoms): 513 to 1,297 s each on 16 vCPUs (AMD EPYC, Intel Xeon).", "r²SCAN+rVV10 force constants in VASP, 4 runs (101 atoms): 355 to 658 s each on 16 vCPUs (AMD EPYC).", "r²SCAN+rVV10 elastic constants in VASP, 5 runs (101 atoms): 469 to 1,072 s each on 16 vCPUs (AMD EPYC, Intel Xeon).", "HSE06 levels in VASP, 4 runs (101 atoms): 97 to 176 s each on 16 vCPUs (AMD EPYC, Intel Xeon).", "r²SCAN optical spectrum in VASP, 4 runs (101 atoms): 340 to 566 s each on 16 vCPUs (AMD EPYC).", "r²SCAN+rVV10 elastic constants in VASP, with no result: 901 s on 16 vCPUs (AMD EPYC)."]}